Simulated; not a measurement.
{"formula": "La2Ni15Al2", "space_group": "R-3m", "property": "magnetic ground state among collinear orders", "method": {"name": "r²SCAN", "program": "dft", "known_error": "On metals of V to Ni other than oxides and halides in our tests, it told rightly whether a magnet has a net moment or is an antiferromagnet in 82 of 96, made strong magnets' net moments 14% too large on average, and gave moments to 13 of 22 that have no magnetic order. Its competing phases and elements may have used any of our builds. Put on one zero, their energies agreed within 0.13 meV per atom in nine of ten, but about one magnetic run in fifty ended in another state."}, "notes": ["The moments are spins alone, and a site's is that within a sphere whose radius is about 0.4 of its atom's shortest bond.", "A label such as Ni1 counts that element's sites, in the structure's order.", "Moments that are too large can reverse the polarisation's sign, as they do in iron.", "In our tests r²SCAN made most magnetic metals' net moments too large, a few by over half. A weak moment can be several times too large, and even a large one may not be real."], "caution": "Some of these results are doubtful; see the notes after them.", "structure": {"cell": {"a": 8.351, "c": 12.322}, "sites": [["La", "6c", 0, 0, 0.3518], ["Ni", "9d", 0.5, 0, 0.5], ["Ni", "18f", 0.2875, 0, 0], ["Ni", "18h", 0.1626, 0.8374, 0.1768], ["Al", "6c", 0, 0, 0.1023]], "relaxed_in": "r²SCAN", "starting_structure": "a calculated one from the Alexandria database"}, "values": {"magnetic_order": "ferromagnetic", "kind_of_order_is_decided_in_this_method": true, "net_moment_μB_per_formula_unit": 5.63, "magnetisation_T": 0.26, "site_moments_μB": {"La": -0.06, "Ni1": 0.4, "Ni2": 0.49, "Ni3": 0.42}, "spin_polarisation_at_fermi_level_percent": -39, "list_of_orders": [{"order": "parallel spins", "energy_meV_per_magnetic_atom": 0}, {"order": "spins opposed in half of the Ni2–Ni2 pairs at 4.16 Å (0.2 μB on only 2/5 of the Ni)", "energy_meV_per_magnetic_atom": 14.2}, {"order": "no moments", "energy_meV_per_magnetic_atom": 15.7}]}, "ground_state": {"method": "r²SCAN", "program": "dft", "energy_above_hull_meV_per_atom": 79}, "notes_on_the_results": {"notes": ["By their coarse meshes of k-points, the list's energies can be several meV off.", "The polarisation is averaged over about 0.1 eV, and is negative since it favours the minority spin.", "DFT often gives a metal weak moments that the real one lacks, so this one's may not be real.", "This is the lowest state found from 12 collinear starts. The list's distances and energies, per Ni, are from rougher runs with fewer k-points, on the structure relaxed from parallel spins. With the two compared states relaxed and with the full k-points, the best other state lies 13.2 meV per Ni higher."]}}